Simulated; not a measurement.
{"formula": "Y2RhPdGa4", "space_group": "Amm2", "property": "orbital make-up of the electronic states", "method": {"name": "r²SCAN, with Löwdin's projections of the states", "program": "our DFT code", "known_error": "In our tests on 61 crystals, our DFT code and VASP agreed within 0.05 eV on a centre and 1 point on a share nine times in ten, but another choice of orbitals often changes a share by 10 to 60% of itself, and typically moves a centre by 0.1 eV, or by 0.3 for an early metal's d and 0.7 for a metal's p."}, "notes": ["Our DFT code projects the states on free atoms' orbitals, made orthogonal by Löwdin's method, and our own script averages over energy, so counts and shares are approximate.", "A shell's centre is the mean energy of the middle 80% of its filled states, over all its element's atoms, and its marks are the means around their 10% and 90% points. Its count includes its share of the bonds, so a formally empty shell has one too.", "Energies are from the Fermi level, and states are counted down to −12 eV, or −17 for Y 4d, Ga 4s and Ga 4p. A shell may have gaps between its marks, so its centre is a mean and needn't be a level. Weight in a distant band can pull a mark far out, and the centre too.", "Densities of states are of both spins, and are converged to about 5%, except beside narrow peaks and in dips. Those at the Fermi level are averaged over about 0.1 eV, so beside a steep edge they take in its tail.", "The rest of the states lies in shells that aren't named, such as most elements' outer s, or in no orbital, as between the atoms. Most metals' empty p shells aren't projected on, so their neighbours' counts and shares take in part of that weight.", "The d shell of Y is wide enough to take in part of the neighbours' states, so its weight in the filled states and at the Fermi level can be too high."], "structure": {"cell": {"a": 6.615, "b": 4.35, "c": 10.122}, "sites": [["Y", "2a", 0, 0, 0], ["Y", "2b", 0.5, 0, 0.1676], ["Rh", "2a", 0, 0, 0.2861], ["Pd", "2b", 0.5, 0, 0.8798], ["Ga", "4c", 0.1936, 0, 0.7146], ["Ga", "4c", 0.3042, 0, 0.4504]], "relaxed_in": "r²SCAN", "starting_structure": "a calculated one from the Open Quantum Materials Database"}, "values": {"filled_shells": {"Y 4d": {"electrons_per_atom": 2.0, "centre_eV": -2.5, "lower_mark_eV": -6.8, "upper_mark_eV": -0.3}, "Rh 4d": {"electrons_per_atom": 8.4, "centre_eV": -2.39, "lower_mark_eV": -4.0, "upper_mark_eV": -1.0}, "Pd 4d": {"electrons_per_atom": 9.2, "centre_eV": -3.59, "lower_mark_eV": -4.9, "upper_mark_eV": -2.1}, "Ga 4s": {"electrons_per_atom": 1.1, "centre_eV": -6.68, "lower_mark_eV": -8.9, "upper_mark_eV": -2.2}, "Ga 4p": {"electrons_per_atom": 2.2, "centre_eV": -2.83, "lower_mark_eV": -6.9, "upper_mark_eV": -0.4}}, "states_at_the_fermi_level_per_eV_per_atom": 0.51, "mean_states_per_eV_per_atom_in_ranges_from_the_fermi_level": {"−1.5 to 0 eV": 0.58, "−0.3 to 0 eV": 0.61, "0 to 0.3 eV": 0.45, "0 to 1.5 eV": 0.33}, "shares_at_the_fermi_level_percent": {"Ga 4p": 37, "Y 4d": 36, "Rh 4d": 13, "Pd 4d": 5, "Ga 4s": 4, "the rest": 6}, "states_at_the_fermi_level_per_eV_per_atom_of_its_element": {"Y 4d": 0.74, "Rh 4d": 0.52, "Pd 4d": 0.19, "Ga 4s": 0.04, "Ga 4p": 0.38}}, "ground_state": {"method": "r²SCAN", "program": "our DFT code", "energy_above_hull_meV_per_atom": 14, "magnetic_order": "none"}, "notes_on_the_results": {"notes": ["Within 1.5 eV of the Fermi level the density of states, per eV and atom and averaged over about 0.1 eV, is highest (0.70) at −0.95 eV. Within 1.5 eV of the Fermi level it is lowest (0.16) at +0.90 eV."]}, "run_times": {"this_property": ["Our DFT code, r²SCAN single point with density of states (8 atoms, 486 k-points, 2,890-point k-mesh for the density of states): 45 s on 16 vCPUs (AMD EPYC)."]}}